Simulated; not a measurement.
{"formula": "CaAl2Si2", "space_group": "P-3m1", "property": "electric field gradients and quadrupole couplings", "method": {"name": "r²SCAN", "program": "dft", "known_error": "In our tests on 74 crystals, 83 quadrupole couplings of various elements lay typically 10% from the measured ones, and within 25% four times in five, though small ones can be far off."}, "notes": ["The gradients are for atoms at rest. Vzz is the tensor's principal value of largest size. A coupling is the size of eQVzz/h, for the isotope's tabulated quadrupole moment Q (Stone, IAEA, INDC(NDS)-0833, 2021)."], "caution": "Some of these results are doubtful; see the notes after them.", "values": {"sites": {"Ca": {"Vzz_1e21_V_per_m2": -0.06, "asymmetry": 0.0, "isotope": "43Ca", "quadrupole_coupling_size_MHz": 0.064, "highest_NQR_line_MHz": 0.014}, "Al": {"Vzz_1e21_V_per_m2": 0.39, "asymmetry": 0.0, "Vzz_axis": "along c (towards a neighbouring Si)", "isotope": "27Al", "quadrupole_coupling_size_MHz": 1.37, "highest_NQR_line_MHz": 0.41}, "Si": {"Vzz_1e21_V_per_m2": -0.01}}}, "structure": {"cell": {"a": 4.139, "c": 7.102}, "sites": [["Ca", "1a", 0, 0, 0], ["Al", "2d", "1/3", "2/3", 0.3712], ["Si", "2d", "1/3", "2/3", 0.7346]], "relaxed_in": "r²SCAN", "starting_structure": "a measured one from the Crystallography Open Database"}, "ground_state": {"method": "r²SCAN", "program": "dft", "energy_above_hull_meV_per_atom": 0, "magnetic_order": "none"}, "notes_on_the_results": {"notes": ["By Löwdin's projections, Al's p orbital along the axis of Vzz holds 0.65 electrons, and the two across it 0.64 each on average. These counts move charge from anions to cations, so they compare only between sites with like neighbours, and to about 0.03 electron. So small an imbalance says little about the gradient.", "At Ca and Si, a coarser mesh of k-points may change the gradient by up to a quarter, or by 0.04 × 10²¹ V/m² where it is small.", "At Si the asymmetry comes out as 0.00. Only Vzz is given as a value, and it shows only that the gradient is near zero, since in a metal so small a one may be mostly the k-mesh's noise."]}, "run_times": {"this_property": ["r²SCAN single point with electric field gradients (5 atoms, 4,356 k-points): 4 s on 16 vCPUs (AMD EPYC).", "r²SCAN single point with electric field gradients (5 atoms, 2,025 k-points): 6 s on 4 vCPUs (AMD EPYC).", "r²SCAN single point (5 atoms, 1,029 k-points): 9 s on 4 vCPUs (Intel Xeon).", "Together these used 2.1 vCPU-minutes."]}}